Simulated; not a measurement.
{"formula": "CuSbBO5", "space_group": "C2/c", "property": "band gap", "method": {"name": "HSE06, without phonons or spin–orbit coupling, but for the values that name the coupling", "program": "dft", "known_error": "In our tests on nine magnetic oxides of copper, HSE06's gap was always wider than the measured one, by 1.4 eV on average."}, "notes": ["Excitations within a partly filled d shell can absorb light far below this gap.", "That is with the moments along c, and is only an estimate, since a magnet's band edges may be other states in the two methods.", "Coordinates of k are in the reciprocal axes of the conventional cell.", "The remaining notes are on the crystal's structure and ground state.", "r²SCAN can choose the wrong magnetic order, or give one to a crystal that really has none."], "values": {"band_gap_eV": 3.61, "gap_type": "indirect", "valence_top_at": "Γ", "conduction_bottom_at": "zone-boundary point k = (1, 0, −0.5)", "least_direct_gap_eV": 3.69, "least_direct_gap_at": "zone-boundary point k = (0.5, 0.5, −0.5)", "band_gap_with_spin_orbit_eV": 3.6, "sizes_of_the_largest_moments_within_atomic_spheres_μB": {"Cu": 0.74}}, "structure": {"cell": {"a": 6.759, "b": 7.81, "c": 7.136, "beta": 117.69}, "sites": [["Cu", "4e", 0, 0.3526, 0.25], ["Sb", "4a", 0, 0, 0], ["B", "4e", 0, 0.6776, 0.25], ["O", "4e", 0, 0.1082, 0.25], ["O", "8f", 0.0855, 0.2242, 0.6321], ["O", "8f", 0.1737, 0.4523, 0.891]], "relaxed_in": "r²SCAN", "starting_structure": "a calculated one from the Alexandria database"}, "ground_state": {"method": "r²SCAN", "program": "dft", "energy_above_hull_meV_per_atom": 92, "band_gap_eV": 1.28, "band_gap_with_spin_orbit_eV": 1.27, "magnetic_order": "antiferromagnetic"}, "notes_on_the_results": {"notes": ["The gap with spin–orbit coupling is HSE06's, less the 0.01 eV that the coupling takes from the gap in r²SCAN on this structure."]}, "run_times": {"this_property": ["HSE06 single point with band energies (16 atoms, 45 k-points, bands at 6 k-points, spin-polarised): 50 s on 16 vCPUs (AMD EPYC)."]}}